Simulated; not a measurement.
{"formula": "K3AlP2", "space_group": "P-1", "property": "point defect", "of": {"defect": "interstitial H"}, "method": {"name": "DD-RSH-CAM supercell at one k-point, with the atoms held where r²SCAN+rVV10 left them after a search in PBEsol, and corrected for its size", "program": "VASP 6.6.1, with our DFT code for the band gap and the permittivities, and pydefect 0.10.1 for the correction", "known_error": "Hydrogen's levels were 0.13 eV from measured ones on average in eight semiconductors."}, "notes": ["Charges from +1 to −1 were calculated, in a supercell of 96 atoms whose images lie 12.3 Å apart. There, at one mean-value k-point, away from Γ, VASP relaxed twelve defect structures with PBEsol, and then, with r²SCAN+rVV10, the best at each charge that the defect held. A relaxation stops, often at its first step in the second functional, once it is predicted to gain under 4 meV more in the first or 8 meV in the second, and that gain is counted. One that runs out of steps may have up to 50 meV left. The size correction (after Kumagai and Oba) uses a static permittivity of 8.7 to 13.0 by axis.", "Only its likeliest places were calculated, so a lower one may have been missed. Only the nearest neighbours are listed, so longer bonds may be left out."], "caution": "Some of these results are doubtful; see the notes after them.", "values": {"host_band_gap_eV": 1.91, "stable_charges": null, "transition_levels": [{"charges": "+1/-1", "above_valence_band_eV": null, "below_conduction_band_eV": null}]}, "structure": {"cell": {"a": 8.789, "b": 11.744, "c": 15.141, "alpha": 72.58, "beta": 73.25, "gamma": 71.86}, "sites": [["K", "2i", 0.0134, 0.3792, 0.0851], ["K", "2i", 0.0092, 0.425, 0.6597], ["K", "2i", 0.0367, 0.0813, 0.2432], ["K", "2i", 0.1552, 0.0842, 0.807], ["K", "2i", 0.1785, 0.9197, 0.4719], ["K", "2i", 0.2809, 0.2485, 0.8818], ["K", "2i", 0.31, 0.7624, 0.1821], ["K", "2i", 0.3222, 0.398, 0.194], ["K", "2i", 0.326, 0.6217, 0.482], ["K", "2i", 0.3371, 0.573, 0.7448], ["K", "2i", 0.4642, 0.9004, 0.6504], ["K", "2i", 0.4796, 0.1075, 0.0874], ["Al", "2i", 0.0927, 0.8574, 0.9912], ["Al", "2i", 0.1399, 0.2669, 0.4462], ["Al", "2i", 0.3434, 0.6114, 0.9904], ["Al", "2i", 0.3491, 0.2213, 0.5748], ["P", "2i", 0.0126, 0.7072, 0.6568], ["P", "2i", 0.0911, 0.6615, 0.1056], ["P", "2i", 0.1363, 0.1286, 0.5918], ["P", "2i", 0.1722, 0.0128, 0.0377], ["P", "2i", 0.2805, 0.7803, 0.8576], ["P", "2i", 0.3422, 0.3688, 0.4307], ["P", "2i", 0.406, 0.4092, 0.9604], ["P", "2i", 0.4954, 0.828, 0.318]], "relaxed_in": "r²SCAN+rVV10", "starting_structure": "a measured one from the Crystallography Open Database"}, "ground_state": {"method": "r²SCAN+rVV10", "program": "our DFT code", "energy_above_hull_meV_per_atom": 0, "magnetic_order": "none"}, "notes_on_the_results": {"notes": ["VASP then ran DD-RSH-CAM on two of the defect's structures and on the perfect cell, with the atoms held. Those are the states that were stable in r²SCAN or might become so, and the hybrid hasn't tested any other charge. The valence-band top is the perfect cell's highest level, moved by r²SCAN's step from its k-point to the true top, and the gap of 1.9 eV is DD-RSH-CAM's by our DFT code. DD-RSH-CAM's share of exact exchange falls from 100% at short range to 20% at long range, which is the inverse of the crystal's electronic permittivity, and is half way between at 0.4 Å.", "As the Fermi level rises through the gap, the defect's charge seems to go from +1 to −1. (+1/−1) isn't settled: at a charge of 0, the search for a trapped hole found only one that has at most a quarter of its orbital on any one atom, and whose depth this method can't give. Such a carrier can still be a small polaron that one atom shares with its neighbours. By r²SCAN or r²SCAN+rVV10, with the self-interaction taken out, most that we examined had over two thirds of their orbital on seven atoms. Whatever that state's energy, the charges +1 and −1 cross 0.93 eV above the valence-band top and 0.98 eV below the conduction-band bottom, so the acceptor level is at least that deep. The charge of +1 may not be stable at all, since the state at a charge of 0 may lie lower.", "Counting from the valence-band top, the study from r²SCAN+rVV10's energies, in HSE06's gap of 1.4 eV, has (+1/−1) unsettled at 0.53 eV.", "At a charge of +1, it has 1 P at 1.44 Å. At a charge of −1, it has 1 Al at 1.70 Å and 3 K at 2.46 to 2.57 Å.", "At a charge of −1 at least one starting structure didn't settle, or rearranged the whole cell, and is left out.", "The remaining notes are on the crystal's structure and ground state.", "An estimate puts this formula's other structure higher. It rests on a stored DFT result in our DFT code's r²SCAN, shifted by a fit to the scale of our DFT code's r²SCAN+rVV10. Only the shift depends on a structure that a learned potential relaxed.", "At its size, the gap in r²SCAN+rVV10 is typically 20 to 40% too narrow, by our tests, and can be under half the real one."]}, "run_times": {"this_property": ["Our DFT code, r²SCAN DFPT permittivity and Born charges with their ground state (48 atoms, 18 k-points, further k-points of its own for the field's response): 7.0 min on 16 vCPUs (Intel Xeon).", "Our DFT code, RPA@r²SCAN dielectric matrix at one q-point with its ground state (48 atoms, 1 k-point, 5,773 empty bands, 100 eV screening cutoff): 19 min on 16 vCPUs (Intel Xeon).", "Our DFT code, DD-RSH-CAM single point (48 atoms, 4 k-points): 2.9 min on 32 vCPUs (AMD EPYC).", "Our DFT code, r²SCAN single point, 2 runs (48 atoms): 13 s (8 k-points) and 27 s (32 k-points) on 16 vCPUs (AMD EPYC).", "Our DFT code, r²SCAN single point with band energies, 3 runs (48 atoms): from 16 s (8 k-points, bands at 7 k-points) to 35 s (8 k-points, bands at 40 k-points) on 16 vCPUs, summing to 72 s.", "Our DFT code, HSE06 single point (48 atoms, 4 k-points): 3.8 min on 32 vCPUs (Intel Xeon).", "Our DFT code, r²SCAN DFPT Γ-point phonons, permittivity and Born charges with their ground state (48 atoms, 18 k-points, further k-points of its own for the field's response): 13 min on 16 vCPUs (Intel Xeon).", "pydefect, finite-size charge corrections, 22 runs: 2 to 5 s each on 4 vCPUs, summing to 54 s.", "Its runs, timed or not, include those on the perfect crystal, and the semilocal search for the defect's structures."]}}